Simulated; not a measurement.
{"film": "IrAl", "face": "IrAl(110)", "precursor": "Ir(C2H4)2Cp", "co_reactants": ["Al(CH3)3"], "abbreviations": {"CpH": "cyclopentadiene, C5H6", "Cp": "cyclopentadienyl, C5H5"}, "about": "A calculated cycle of thermal atomic layer deposition (ALD), in growth on one face of the film itself, so it says nothing of nucleation on another material. Its values are calculated, and use a measurement only where they say so. The precursor and the process may never have been tried, and volatility wasn't calculated. * marks an adsorbed species, (g) a gas and (s) a solid. Formulas show which atoms are joined, and no multiple bonds.", "caveat": "In rev-vdW-DF2's tests of this slab with Cl, CO and an adatom, a finer k-mesh than the energies' moved an energy of adsorption by up to 0.04 eV (2.2%), a wider cell (where the site was the same) by 0.02 eV (1.0%), and more held layers by 0.08 eV (4.1%), where the percentages are of those energies' mean size.", "series": ["Thermal ALD on IrAl(110) with Al(CH3)3, in which the metal's precursor changes", "Thermal ALD on IrAl(110) from Ir(C2H4)2Cp, in which the co-reactant changes", "Thermal ALD from Ir(C2H4)2Cp and Al(CH3)3, in which the film or its face changes"], "conditions": "Ir(C2H4)2Cp at 10 Pa for 2 s, then Al(CH3)3 at 100 Pa for 10 s, each followed by 5 s in vacuum. Single Al(CH3)3 units are in equilibrium with larger molecules, which are taken to land as such units with no barrier.", "method": {"slab": "The slab was cut from the crystal at rev-vdW-DF2's lattice (a = 3.006 Å), and is 6.5 Å thick, with its lowest 50% of atoms held and Al and Ir outermost. In rev-vdW-DF2 it had the lowest surface energy, by only 1 to 3%, of 8 endings of 5 low-index faces that aren't polar, each in its smallest cell, at chemical potentials midway between those of the film's equilibria with its two neighbouring solids.", "dft": "Plane-wave PAW DFT in our DFT code. Each adsorbed fragment and each step was calculated alone on a slab about 11 to 14 Å wide. Learned potentials proposed poses and paths, and rev-vdW-DF2 gave the structures and the adsorbates' harmonic vibrations. r²SCAN+rVV10, optB88-vdW and RPBE are single points on those. optB88-vdW is close kin to rev-vdW-DF2, so their agreement shows little. RPBE has no dispersion, and can leave a molecule unbound on those structures, which acts as a false barrier to its landing, so its kinetics means little for bulky precursors.", "network": "The steps were listed by rule: the loss of each ligand, the scissions of small fragments, chosen transfers of H and of ligands, and the ways to volatile products. A step outside that list may be faster. A metal complex or silane that any of our cycles doses is taken only in the pose in which it lands, even where a step makes it on the face. Some have a form that is lower by 0.2 to about 2 eV, so such a step can be far too slow. A larger ligand breaks down only by the one or two routes that a rough search with the learned potential PET-MAD found easiest, and takes H in one order. That choice matters: for one Ru precursor, adding other cycles' carbon fragments cut the growth 7 to 600 times, and the precursor's own deposition thousands of times. The co-reactant by itself runs on all this cycle's steps, which depend on the precursor's ligands, so its own deposit, and whether growth counts as self-limited, can differ greatly between cycles on one face.", "rates": "Harmonic transition-state theory, on the adsorbates' own modes less a saddle's lowest, with those under 50 cm⁻¹ raised to that, and ideal gases with their full entropy. There's no tunnelling, and equivalent paths count once. Diffusion and a molecule's landing in its adsorbed state are assumed to have no barrier. An atom joins or leaves a solid, with no barrier, as a bare adatom. On a flat face a lone one usually lies well above the solid, so the last ligand may leave more easily at a real step or island. A metal atom can also do so with one of the face's O, as at a kink, and in a further run with one halogen. Either can give etching, which may or may not be real. Where DFT's layers of a compound film's own elements, or of Al or Zn, gather into islands, atoms also pass straight between those and the solids, which can speed etching as well as growth, though a step's values are a lone adatom's. Other atoms first have to leave theirs.", "simulation": "Our own mean-field rate equations, with 15 sites a nm² and nothing fitted to measurements, ran from the clean face for up to 100 cycles. Residues can go on building up for thousands, so even a growth that isn't marked as still changing may later fall, or stop. By-products never return, one with a metal, Si or B but no C or H leaves no faster than its vapour pressure in that functional allows (where it isn't also a reactant, and the calculated solids and 100 Pa of O2 can make it up; RPBE's is often many powers of ten above the others', and can give false etching), and the face keeps its structure. In a cycle, residues stay on top and block the face, and a solid that their chemical potentials favour is only noted. The precursor was also run by itself, on the steps that all its cycles on this face share, and once more with its metal's carbides, nitrides, oxides and phosphides free to grow and one atomic layer of the film within reach. Any carbon of its own can also become graphite, with no barrier, in a third such run, and in no other. In those three its own O, and its N except on a nitride, are crowded as its other fragments are. No other solid has a surface of its own, so the model can miss the growth of an oxide that ends a real window. The cycles ended sooner only where they repeated exactly, or were very slow to integrate. Any others are marked as still changing if their deposit varied by over 5% plus 0.005 atoms a nm² in the last 30, unless they swing. A swing's mean can depend on the time steps. The metal and each calculated compound of the film's two elements can grow, with no barrier to nucleation or to mixing, though a bare metal atom reaches a compound only through its pure solid, and one atomic layer of the earlier film can react in each cycle, or in the whole of a reactant's run by itself. Many windows rest on that depth. Bare foreign adatoms that are under 1e-20 a site name no solid, unless the face also holds islands of them, or bare carbon chains.", "crowding": "A fragment's binding weakens as in DFT's layers of it, or of one with the same two or more atoms other than H, and steeply beyond the densest, which a small cell can make too sharp for a large ligand. Any other, and NH3, is raised by the layer's spreading pressure times its van der Waals footprint, and if it's volatile by at most its binding. Any attraction in DFT's layers is left out, unless single atoms gather into islands. A gas with a calculated vapour pressure counts as volatile above 1e-4 Pa, a sharp switch that can itself start or stop the growth. Only this cycle's own layers lend their curves, so another cycle on this face may crowd the same fragment differently. A molecule that may lie on top of the layer takes almost no room, so one that evaporates slowly can pile up past a layer. A metal complex's saddle is raised as its reactants are, and any other by the mean of its two sides. There are no hydrogen bonds between unlike species, so NH3 and H2O are hindered too much. In 5678 of our rev-vdW-DF2 calculations of a fragment or a saddle in a layer of another, made after this rule was chosen, the mean rise was 0.52 eV, and 0.80 eV by this rule, whose mean error was 0.50 eV (77% of the rises' mean size). 40% of those layers were of O, CO, Cl or F, and 75% on pure metals. A full layer can jam, since a step's products need their whole size in it, which can give a false lack of growth. Growth can be very sensitive to those sizes: making one residue 7% smaller cut one cycle's a hundredfold, and giving fragments that differ only in H their own sizes, in place of one, moved some onsets by over 200 K, in several functionals alike. The model also assumes that H crowds only H, that bare metal atoms crowd only each other, that a co-reactant's own O, N, halogen, Si, B, Al or Zn species crowd only each other (but for O beside a halide or oxide precursor), and that all the rest crowd each other. In DFT's layers those groups do crowd each other. The assumption stands in for a real layer's defects and for reactions on top of it, so the groups' amounts can add up to more than a real face holds. One further run has a single group. Where a layer was calculated in two cells, and its lone fragment binds more strongly in the wider one than in the narrower, that gain is left out, as is any smaller repulsion."}, "checks_against_measurements": ["This model missed our pass mark against published processes (70% of each outcome right, and temperatures within 50 K, better than guessing their median and 75% in order). So did an earlier version, whose cases guided its changes. It ran at its own doses, on flat faces, and is fitted to no case, but wasn't built blind to any. Growth counted, self-limited or not, at any temperature that the paper tried, unless one foreign solid stayed favoured. The figures are rev-vdW-DF2's. Its new cases are too few for a pass. Of 6 processes that grew the metal, it grew it in 3, but all of those are just old cases with one more dose. In 6 that grew an oxide or a nitride, it grew no metal, but nothing else either. For 7 precursors, its temperatures of decomposition were a mean 219 K from the published ones (42% of the absolute temperature; +162 K with its sign), or 120 K (23%; +40 K) if their carbon can become graphite, against 85 K for guessing their median. Many of the published ones are only upper bounds, and one is disputed. On the old cases, which are no test of the changes, it grew the metal in 19 of the 24 that did (RPBE in 4, and rev-vdW-DF2 in 2 if every adsorbate crowds every other), and wrongly in 3 of the 11 that didn't. It was off by 78 K (16%; +58 K) in 18 lowest reported temperatures of growth, against 47 K for guessing, and by 267 K (50%; +255 K) in 8 of decomposition, or 126 K (24%; +37 K) with graphite, against 86 K. Temperatures outside 50 to 650 °C count as those ends, and without graphite 9 of the 15 precursors didn't decompose below 650 °C. Most of the processes that grew the metal burn the ligands of Ru, Rh or Ir, and none confirms the model's growth from a chloride, or of a silicide or an aluminide.", "Against the tabulated enthalpies of 26 whole reactions of 12 precursors (halides, carbonyls and RuO₄), for each molecule of precursor, the mean absolute error was 1.57 eV (47% of the mean size) in rev-vdW-DF2, 1.59 (47%) in r²SCAN+rVV10, 1.94 (57%) in optB88-vdW and 1.76 (52%) in RPBE. Every one was too far uphill in every method, so the methods' spread doesn't show this error. VASP repeated three of them in all but RPBE, and was a further 0.05 to 0.36 eV uphill (2% to 13% of the error). In rev-vdW-DF2, 93 differences between them of over 0.3 eV (5.1 on average) were 15% off, and 95% had the right sign. So rev-vdW-DF2 missed our pass mark (0.5 eV and 15%). For 3 that burn two precursors' ligands, the mean absolute error was 5.53 eV (8.9% of the mean size) in rev-vdW-DF2, 4.46 (7.1%) in r²SCAN+rVV10, 5.67 (9.1%) in optB88-vdW and 4.88 (7.8%) in RPBE. So rev-vdW-DF2 missed our pass mark (the same).", "Against 15 barriers of small molecules on Ru, Rh, Ir and NiAl, derived from measurements (three are those of functionals that match molecular beams, one of them RPBE), the mean absolute error was 0.41 eV (46% of the mean size) in rev-vdW-DF2, 0.50 (55%) in r²SCAN+rVV10, 0.35 (39%) in optB88-vdW and 0.16 (18%) in RPBE. On average rev-vdW-DF2 put the 7 from the gas 0.56 eV (77%) too low, the 5 splittings on the surface 0.29 eV (31%) too low and the 3 recombinations 0.28 eV (22%) too high. In rev-vdW-DF2, 29 differences between them of over 0.2 eV (0.87 on average) were 58% off, and 86% had the right sign. So rev-vdW-DF2 missed our pass mark (0.2 eV and 25%, with differences under 50% off and 85% right in sign). RPBE met it. Trends between faces are barely tested. No measured case had a halogen, a precursor or a large ligand, or was on Mo or a silicide.", "Against 9 binding energies of H, O and small molecules on Ru, Rh and Ir, derived from measurements, the mean absolute error was 0.33 eV (29% of the mean size) in rev-vdW-DF2, 0.49 (43%) in r²SCAN+rVV10, 0.33 (29%) in optB88-vdW and 0.29 (25%) in RPBE. In rev-vdW-DF2, all of them were too strong. RPBE's error is mostly that of NH₃ and two alkanes, which it binds too weakly or not at all. In rev-vdW-DF2, 7 differences between them of over 0.2 eV (0.61 on average) were 25% off, and 100% had the right sign. So rev-vdW-DF2 missed our pass mark (0.2 eV and 25%, with differences under 50% off and 85% right in sign). Trends between faces are barely tested. No measured case had a halogen, a precursor or a large ligand, or was on Mo or a compound."], "this_network": {"fragments": 61, "steps": {"with a saddle": 75, "with no saddle on their lowest proposed path": 2, "with an estimated top": 4}, "layers": 12}, "how_steps_are_given": "Each functional's list is the reaction energy and the barrier (electronic, in eV), and log10 of the rate constant per second at 200, 300 and 400 °C. All are for the bare face, and count from reactants that lie apart, so crowding changes them. A rate is the constant times each reactant's coverage, and a landing's is for one site at its dose's pressure. The bonds and the prefactor are rev-vdW-DF2's, and the prefactor goes with the electronic barrier at 300 °C. The lists of fastest steps rank only scissions, chosen transfers and desorption, and not additions or most other reverse steps, which may be faster.", "cycle": {"simulation": "rev-vdW-DF2's at 400 °C", "outcome": "no growth of IrAl, with solid C favoured", "route": "A closed route for one unit of film, which doesn't run at any useful rate. It's pieced together from the commonest steps in any of that simulation's cycles, with a preference for taking up a co-reactant and for ordinary by-products.", "net": {"reaction": "Ir(C2H4)2Cp(g) + 2 Al(CH3)3(g) → IrAl(s) + AlCp(g) + 7/2 C2H4(g) + 3 CH4(g)", "electronic energy, and free energy at 200, 300 and 400 °C with each gas at 1 bar, in eV": {"rev-vdW-DF2": [-1.7, -4.22, -4.73, -5.21], "r²SCAN+rVV10": [-1.43, -3.96, -4.46, -4.95], "optB88-vdW": [-1.6, -4.13, -4.63, -5.12], "RPBE": [-2.02, -4.55, -5.05, -5.54]}, "agreement": "The functionals agree on the sign at 300 °C, where they differ by up to 0.59 eV, or 13% of its mean size.", "by_other_methods": {"about": "Enthalpy at 298 K, partly from measurement. The gases and the solid's free atoms are in each method, in Gaussians, with rev-vdW-DF2's vibrations. The atoms condense by their elements' measured enthalpies of sublimation (CRC Handbook, 2000), and a compound forms from its elements in rev-vdW-DF2. It has no spin–orbit coupling, whose lowering of a heavy atom would put deposition further downhill. No rate or simulation uses it. Against the tabulated enthalpies of 12 reductions of gaseous halides and oxides by H₂, the mean absolute error was 0.46 eV (20% of the mean size) in ωB97M-V, 0.55 (23%) in ωB97M(2) and 0.35 (15%) in CCSD(T). So ωB97M-V missed our pass mark (0.5 eV and 15%). On the 26 reactions by which the slabs' methods were checked, the mean absolute error was 0.72 eV (21% of the mean size) in ωB97M-V, 0.85 (25%) in ωB97M(2) and 0.32 (9.4%) in CCSD(T). On the 3 that burn ligands, the mean absolute error was 1.68 eV (2.7% of the mean size) in ωB97M-V, 1.68 (2.7%) in ωB97M(2) and 0.32 (2.1%) in CCSD(T) (on the 1 that gave a value). No scored case had Rh or Ir.", "enthalpy_at_25_°C_eV": {"CCSD(T)": -1.2, "ωB97M-V": -1.27, "ωB97M(2)": -0.55}}}, "doses": [{"dose": "Ir(C2H4)2Cp", "sum": "Ir(C2H4)2Cp(g) + Al* + 2 CCHCHCC* → IrAl(s) + 3 CCHCHCHC* + 2 C2H4(g)", "steps": [{"step": "Ir(C2H4)2Cp(g) → Ir(C2H4)2(Cp)*", "rev-vdW-DF2": [-0.66, 0.0, 3.7, 3.6, 3.6], "r²SCAN+rVV10": [-0.84, 0.0, 3.7, 3.6, 3.6], "optB88-vdW": [-0.72, 0.0, 3.7, 3.6, 3.6], "RPBE": [0.39, 0.39, -5.7, -4.7, -4.0]}, {"step": "Ir(C2H4)2(Cp)* → Ir(cyclo[CCHCHCHCH])(C2H4)2* + H*", "rev-vdW-DF2": [-2.01, 0.09, 12.7, 12.6, 12.6], "r²SCAN+rVV10": [-2.34, 0.04, 13.0, 13.1, 13.0], "optB88-vdW": [-1.75, 0.16, 11.9, 12.0, 12.0], "RPBE": [-0.82, 0.31, 10.3, 10.6, 10.9], "bonds_at_the_saddle": "C–H 1.47 Å", "log10_prefactor": 13.4}, {"step": "Ir(cyclo[CCHCHCHCH])(C2H4)2* → Ir(C2H4)2* + cyclo[CCHCHCHCH]*", "rev-vdW-DF2": [0.42, 0.79, 5.2, 6.8, 7.9], "r²SCAN+rVV10": [0.56, 1.03, 2.7, 4.7, 6.1], "optB88-vdW": [0.23, 0.6, 7.3, 8.5, 9.3], "RPBE": [-0.02, 0.53, 8.0, 9.0, 9.8], "bonds_at_the_saddle": "Ir–C 2.44 Å", "log10_prefactor": 13.7}, {"step": "Ir(C2H4)2* → Ir(C2H4)* + C2H4*", "rev-vdW-DF2": [-0.13, 0.72, 5.9, 7.2, 8.1], "r²SCAN+rVV10": [-0.16, 0.76, 5.6, 6.9, 7.8], "optB88-vdW": [-0.05, 0.75, 5.6, 7.0, 7.9], "RPBE": [-0.27, 0.85, 4.6, 6.1, 7.1], "bonds_at_the_saddle": "Ir–C 2.38 Å", "log10_prefactor": 13.5}, {"step": "cyclo[CCHCHCHCH]* → cyclo[CCCHCHCH]* + H*", "rev-vdW-DF2": [-0.34, 0.47, 9.2, 9.9, 10.4], "r²SCAN+rVV10": [-0.44, 0.41, 9.9, 10.5, 10.9], "optB88-vdW": [-0.32, 0.5, 8.9, 9.7, 10.2], "RPBE": [-0.32, 0.5, 9.0, 9.7, 10.2], "bonds_at_the_saddle": "C–H 1.43 Å", "log10_prefactor": 14.1}, {"step": "cyclo[CCCHCHCH]* → CCHCHCHC*", "rev-vdW-DF2": [-0.34, 0.81, 4.7, 6.2, 7.2], "r²SCAN+rVV10": [-0.4, 0.86, 4.3, 5.8, 6.9], "optB88-vdW": [-0.27, 0.81, 4.8, 6.2, 7.2], "RPBE": [-0.35, 0.87, 4.1, 5.7, 6.8], "bonds_at_the_saddle": "C–C 2.25 Å", "log10_prefactor": 13.3}, {"step": "CCHCHCC* + H* → CCHCHCHC*", "times": "2", "rev-vdW-DF2": [-0.66, 1.27, -1.0, 1.3, 2.9], "r²SCAN+rVV10": [-0.67, 1.29, -1.2, 1.2, 2.8], "optB88-vdW": [-0.66, 1.31, -1.5, 0.9, 2.6], "RPBE": [-0.85, 1.28, -1.1, 1.2, 2.9], "bonds_at_the_saddle": "C–H 1.36 Å", "log10_prefactor": 12.5}, {"step": "Ir(C2H4)* → Ir* + C2H4*", "note": "Its lowest proposed path had no saddle. Any further barrier is the height of a pose on that path over the lowest one.", "rev-vdW-DF2": [0.43, 1.11, 1.0, 3.1, 4.6], "r²SCAN+rVV10": [0.42, 1.14, 0.7, 2.9, 4.4], "optB88-vdW": [0.43, 1.11, 1.0, 3.2, 4.7], "RPBE": [0.73, 1.48, -3.0, -0.1, 1.9], "log10_prefactor": 12.9}, {"step": "C2H4* → C2H4(g)", "times": "2", "rev-vdW-DF2": [1.34, 1.34, 3.1, 5.4, 7.0], "r²SCAN+rVV10": [1.57, 1.57, 0.6, 3.3, 5.2], "optB88-vdW": [1.24, 1.24, 4.1, 6.3, 7.7], "RPBE": [0.69, 0.69, 10.0, 11.1, 11.9], "log10_prefactor": 17.2}, {"step": "Ir* → Ir(s)", "reaction_energy_eV": {"rev-vdW-DF2": -1.71, "r²SCAN+rVV10": -1.82, "optB88-vdW": -1.55, "RPBE": -1.53}}, {"step": "Ir(s) + Al* → IrAl(s)", "reaction_energy_eV": {"rev-vdW-DF2": -0.97, "r²SCAN+rVV10": -1.13, "optB88-vdW": -0.99, "RPBE": -1.17}}]}, {"dose": "Al(CH3)3", "sum": "2 Al(CH3)3(g) + 3 CCHCHCHC* → AlCp(g) + Al* + 2 CCHCHCC* + 3/2 C2H4(g) + 3 CH4(g)", "steps": [{"step": "Al(CH3)3(g) → Al(CH3)3*", "times": "2", "rev-vdW-DF2": [-1.81, 0.0, 5.0, 4.9, 4.9], "r²SCAN+rVV10": [-2.07, 0.0, 5.0, 4.9, 4.9], "optB88-vdW": [-1.77, 0.0, 5.0, 4.9, 4.9], "RPBE": [-0.77, 0.0, 5.0, 4.9, 4.9]}, {"step": "Al(CH3)3* → Al(CH3)2* + CH3*", "times": "2", "note": "Its lowest proposed path had no saddle. Any further barrier is the height of a pose on that path over the lowest one.", "rev-vdW-DF2": [-0.26, 0.0, 13.0, 13.1, 13.1], "r²SCAN+rVV10": [-0.34, 0.0, 13.0, 13.1, 13.1], "optB88-vdW": [-0.17, 0.0, 13.0, 13.1, 13.1], "RPBE": [-0.28, 0.0, 13.0, 13.1, 13.1], "log10_prefactor": 13.1}, {"step": "CCHCHCHC* → cyclo[CCCHCHCH]*", "rev-vdW-DF2": [0.34, 1.15, 1.1, 3.2, 4.7], "r²SCAN+rVV10": [0.4, 1.26, 0.0, 2.3, 3.9], "optB88-vdW": [0.27, 1.08, 2.0, 3.9, 5.3], "RPBE": [0.35, 1.22, 0.4, 2.6, 4.2], "bonds_at_the_saddle": "C–C 2.25 Å", "log10_prefactor": 13.4}, {"step": "CCHCHCHC* → CCHCHCC* + H*", "times": "2", "rev-vdW-DF2": [0.66, 1.93, -6.2, -2.8, -0.4], "r²SCAN+rVV10": [0.67, 1.96, -6.4, -3.0, -0.6], "optB88-vdW": [0.66, 1.97, -6.6, -3.2, -0.7], "RPBE": [0.85, 2.13, -8.3, -4.5, -1.9], "bonds_at_the_saddle": "C–H 1.36 Å", "log10_prefactor": 14.2}, {"step": "Al(CH3)2* → Al(CH3)* + CH3*", "times": "2", "rev-vdW-DF2": [-0.39, 0.22, 11.0, 11.3, 11.6], "r²SCAN+rVV10": [-0.37, 0.15, 11.7, 11.9, 12.1], "optB88-vdW": [-0.41, 0.28, 10.4, 10.8, 11.1], "RPBE": [-0.46, 0.29, 10.2, 10.7, 11.0], "bonds_at_the_saddle": "Al–C 3.54 Å", "log10_prefactor": 13.2}, {"step": "Al(CH3)* → Al* + CH3*", "times": "2", "rev-vdW-DF2": [0.83, 1.61, -4.8, -1.8, 0.3], "r²SCAN+rVV10": [0.93, 1.88, -7.7, -4.2, -1.7], "optB88-vdW": [0.87, 1.64, -5.1, -2.0, 0.1], "RPBE": [1.12, 1.93, -8.1, -4.6, -2.1], "bonds_at_the_saddle": "Al–C 2.67 Å", "log10_prefactor": 12.4}, {"step": "CH3* → CH2* + H*", "times": "3", "rev-vdW-DF2": [-0.05, 0.48, 8.1, 8.8, 9.3], "r²SCAN+rVV10": [-0.17, 0.39, 9.1, 9.6, 10.0], "optB88-vdW": [0.07, 0.62, 6.6, 7.6, 8.2], "RPBE": [0.08, 0.59, 7.0, 7.8, 8.5], "bonds_at_the_saddle": "C–H 1.55 Å", "log10_prefactor": 13.0}, {"step": "CH2* → CH* + H*", "times": "3/2", "rev-vdW-DF2": [-0.15, 0.59, 7.9, 8.8, 9.5], "r²SCAN+rVV10": [-0.21, 0.63, 7.5, 8.5, 9.2], "optB88-vdW": [-0.09, 0.59, 7.9, 8.8, 9.5], "RPBE": [-0.16, 0.7, 6.7, 7.9, 8.7], "bonds_at_the_saddle": "C–H 1.48 Å", "log10_prefactor": 14.0}, {"step": "cyclo[CCCHCHCH]* + H* → cyclo[CCHCHCHCH]*", "rev-vdW-DF2": [0.34, 0.81, 3.6, 5.1, 6.2], "r²SCAN+rVV10": [0.44, 0.85, 3.2, 4.8, 5.9], "optB88-vdW": [0.32, 0.82, 3.5, 5.0, 6.1], "RPBE": [0.32, 0.81, 3.6, 5.1, 6.1], "bonds_at_the_saddle": "C–H 1.43 Å", "log10_prefactor": 12.2}, {"step": "cyclo[CCHCHCHCH]* + H* → (Cp)*", "rev-vdW-DF2": [-0.39, 0.52, 7.0, 8.0, 8.7], "r²SCAN+rVV10": [-0.38, 0.54, 6.9, 7.9, 8.5], "optB88-vdW": [-0.37, 0.55, 6.7, 7.7, 8.4], "RPBE": [-0.34, 0.52, 7.0, 8.0, 8.7], "bonds_at_the_saddle": "C–H 1.57 Å", "log10_prefactor": 12.6}, {"step": "Al* + (Cp)* → Al(Cp)*", "rev-vdW-DF2": [-0.46, 0.7, 5.8, 7.1, 8.0], "r²SCAN+rVV10": [-0.56, 0.77, 5.1, 6.5, 7.5], "optB88-vdW": [-0.6, 0.61, 6.8, 7.9, 8.7], "RPBE": [-1.13, 0.61, 6.9, 8.0, 8.7], "bonds_at_the_saddle": "Al–C 3.20 Å", "log10_prefactor": 13.3}, {"step": "Al(Cp)* → AlCp(g)", "rev-vdW-DF2": [3.34, 3.34, -18.3, -12.3, -8.1], "r²SCAN+rVV10": [3.92, 3.92, -24.4, -17.3, -12.4], "optB88-vdW": [3.28, 3.28, -17.6, -11.7, -7.6], "RPBE": [2.67, 2.67, -11.0, -6.3, -3.0], "log10_prefactor": 17.2}, {"step": "CH3* + H* → CH4*", "times": "3", "rev-vdW-DF2": [0.08, 0.73, 4.5, 5.8, 6.8], "r²SCAN+rVV10": [0.18, 0.71, 4.7, 6.0, 6.9], "optB88-vdW": [0.0, 0.77, 4.1, 5.5, 6.5], "RPBE": [-0.23, 0.7, 4.7, 6.1, 7.0], "bonds_at_the_saddle": "C–H 1.48 Å", "log10_prefactor": 12.3}, {"step": "CH2* + CH* → CH2CH*", "times": "3/2", "rev-vdW-DF2": [-0.76, 0.66, 5.4, 6.6, 7.5], "r²SCAN+rVV10": [-0.73, 0.76, 4.3, 5.8, 6.8], "optB88-vdW": [-0.82, 0.57, 6.3, 7.4, 8.1], "RPBE": [-0.75, 0.76, 4.3, 5.8, 6.8], "bonds_at_the_saddle": "C–C 2.37 Å", "log10_prefactor": 12.4}, {"step": "CH2CH* + H* → C2H4*", "times": "3/2", "rev-vdW-DF2": [-0.05, 0.63, 5.7, 6.9, 7.7], "r²SCAN+rVV10": [0.02, 0.66, 5.5, 6.7, 7.6], "optB88-vdW": [-0.14, 0.66, 5.4, 6.7, 7.5], "RPBE": [-0.14, 0.64, 5.7, 6.9, 7.7], "bonds_at_the_saddle": "C–H 1.52 Å", "log10_prefactor": 12.5}, {"step": "C2H4* → C2H4(g)", "times": "3/2", "values": "as above"}, {"step": "CH4* → CH4(g)", "times": "3", "rev-vdW-DF2": [0.12, 0.12, 11.6, 11.6, 11.6], "r²SCAN+rVV10": [0.14, 0.14, 11.4, 11.5, 11.5], "optB88-vdW": [0.16, 0.16, 11.3, 11.3, 11.4], "RPBE": [-0.05, 0.0, 13.0, 13.1, 12.9], "log10_prefactor": 12.7}]}]}, "competing_reactions": {"fastest_steps_of_each_reactant_and_ligand": {"Ir(C2H4)2(Cp)*": [{"step": "Ir(C2H4)2(Cp)* → Ir(cyclo[CCHCHCHCH])(C2H4)2* + H*", "values": "as above"}, {"step": "Ir(C2H4)2(Cp)* → Ir(C2H4)2Cp(g)", "rev-vdW-DF2": [0.66, 0.66, 11.1, 12.1, 12.8], "r²SCAN+rVV10": [0.84, 0.84, 9.2, 10.6, 11.5], "optB88-vdW": [0.72, 0.72, 10.5, 11.7, 12.4], "RPBE": [-0.39, 0.0, 13.0, 13.1, 13.1], "log10_prefactor": 18.0}, {"step": "Ir(C2H4)2(Cp)* + H* → Ir(C2H4)2* + CpH*", "note": "Its top is the highest of several saddles.", "rev-vdW-DF2": [-2.15, 0.99, -0.4, 1.4, 2.7], "r²SCAN+rVV10": [-2.41, 0.98, -0.3, 1.5, 2.8], "optB88-vdW": [-2.03, 1.03, -0.8, 1.1, 2.4], "RPBE": [-1.35, 1.72, -8.2, -5.0, -2.8], "bonds_at_the_saddle": "Ir–C 2.12 Å, C–H 2.31 Å", "log10_prefactor": 10.1}], "Al(CH3)3*": [{"step": "Al(CH3)3* → Al(CH3)2* + CH3*", "values": "as above"}, {"step": "Al(CH3)3* → Al(CH3)3(g)", "rev-vdW-DF2": [1.81, 1.81, -1.0, 2.1, 4.3], "r²SCAN+rVV10": [2.07, 2.07, -3.7, -0.1, 2.4], "optB88-vdW": [1.77, 1.77, -0.5, 2.5, 4.7], "RPBE": [0.77, 0.77, 10.0, 11.3, 12.1], "log10_prefactor": 18.1}], "C2H4*": [{"step": "C2H4* → CH2CH* + H*", "rev-vdW-DF2": [0.05, 0.68, 6.7, 7.7, 8.5], "r²SCAN+rVV10": [-0.02, 0.64, 7.2, 8.1, 8.8], "optB88-vdW": [0.14, 0.8, 5.4, 6.7, 7.5], "RPBE": [0.14, 0.78, 5.6, 6.8, 7.7], "bonds_at_the_saddle": "C–H 1.52 Å", "log10_prefactor": 13.7}, {"step": "C2H4* → C2H4(g)", "values": "as above"}, {"step": "C2H4* → 2 CH2*", "rev-vdW-DF2": [0.96, 1.93, -6.7, -3.3, -0.9], "r²SCAN+rVV10": [0.93, 2.05, -7.9, -4.3, -1.7], "optB88-vdW": [1.05, 1.9, -6.4, -3.0, -0.6], "RPBE": [1.05, 2.03, -7.7, -4.1, -1.6], "bonds_at_the_saddle": "C–C 2.75 Å", "log10_prefactor": 13.7}], "(Cp)*": [{"step": "(Cp)* → cyclo[CCHCHCHCH]* + H*", "rev-vdW-DF2": [0.39, 0.91, 4.9, 6.4, 7.4], "r²SCAN+rVV10": [0.38, 0.91, 4.8, 6.4, 7.4], "optB88-vdW": [0.37, 0.92, 4.7, 6.3, 7.3], "RPBE": [0.34, 0.85, 5.5, 6.9, 7.9], "bonds_at_the_saddle": "C–H 1.57 Å", "log10_prefactor": 14.4}], "CH3*": [{"step": "CH3* → CH2* + H*", "values": "as above"}, {"step": "CH3* → CH3(g)", "rev-vdW-DF2": [2.04, 2.04, -4.9, -1.3, 1.1], "r²SCAN+rVV10": [1.93, 1.93, -3.6, -0.3, 2.0], "optB88-vdW": [1.99, 1.99, -4.3, -0.9, 1.5], "RPBE": [1.58, 1.58, 0.1, 2.8, 4.6], "log10_prefactor": 16.6}]}, "the_precursor_alone": {"about": "One dose and purge of the precursor on the clean face at 400 °C, in rev-vdW-DF2's simulation.", "gases_given_off_less_taken_up_per_nm2": {"H2(g)": 6.6, "C2H4(g)": 4.6, "Ir(C2H4)2Cp(g)": -3.0}, "left_on_each_nm2": {"CCHCHCC*": 1.8, "CCHCHCHC*": 1.3, "C2*": 1.0, "CCHCHC*": 0.21, "Ir*": 0.065}, "one_of_its_routes": "Ir(C2H4)2Cp(g) → Ir(s) + CCHCHCHC* + 2 C2H4(g) + H2(g)", "steps": [{"step": "Ir(C2H4)2Cp(g) → Ir(C2H4)2(Cp)*", "values": "as above"}, {"step": "Ir(C2H4)2(Cp)* → Ir(cyclo[CCHCHCHCH])(C2H4)2* + H*", "values": "as above"}, {"step": "Ir(cyclo[CCHCHCHCH])(C2H4)2* → Ir(C2H4)2* + cyclo[CCHCHCHCH]*", "values": "as above"}, {"step": "Ir(C2H4)2* → Ir(C2H4)* + C2H4*", "values": "as above"}, {"step": "cyclo[CCHCHCHCH]* → cyclo[CCCHCHCH]* + H*", "values": "as above"}, {"step": "cyclo[CCCHCHCH]* → CCHCHCHC*", "values": "as above"}, {"step": "Ir(C2H4)* → Ir* + C2H4*", "values": "as above"}, {"step": "C2H4* → C2H4(g)", "times": "2", "values": "as above"}, {"step": "2 H* → H2*, with no saddle by assumption", "note": "Many starts of H2* fell apart as they relaxed on the learned potential PET-MAD, so the simulation lets it split and rejoin with no saddle, beside any path that has one. DFT didn't test that.", "reaction_energy_eV": {"rev-vdW-DF2": 1.2, "r²SCAN+rVV10": 1.43, "optB88-vdW": 1.09, "RPBE": 1.04}}, {"step": "H2* → H2(g)", "rev-vdW-DF2": [0.04, 0.04, 11.7, 11.6, 11.5], "r²SCAN+rVV10": [0.04, 0.04, 11.7, 11.6, 11.5], "optB88-vdW": [0.06, 0.06, 11.5, 11.5, 11.4], "RPBE": [-0.01, 0.0, 12.2, 12.0, 11.9], "log10_prefactor": 11.9}, {"step": "Ir* → Ir(s)", "values": "as above"}]}, "by_thermodynamics": {"about": "Each reactant's most favourable overall reaction by itself or with the film, whatever its rate, among the calculated solids and this network's gases, by rev-vdW-DF2's free energy at 300 °C.", "Ir(C2H4)2Cp": {"reaction": "Ir(C2H4)2Cp(g) → Ir(s) + 23/4 C(s) + 13/4 CH4(g)", "electronic energy, and free energy at 200, 300 and 400 °C with each gas at 1 bar, in eV": {"rev-vdW-DF2": [-5.13, -6.44, -6.68, -6.92], "r²SCAN+rVV10": [-5.27, -6.58, -6.82, -7.06], "optB88-vdW": [-5.21, -6.52, -6.77, -7.0], "RPBE": [-4.32, -5.63, -5.88, -6.11]}, "agreement": "The functionals agree on the sign at 300 °C, where they differ by up to 0.94 eV, or 14% of its mean size."}, "Al(CH3)3": {"reaction": "1/2 IrAl(s) + Al(CH3)3(g) → 1/2 IrAl3(s) + 3/4 C(s) + 9/4 CH4(g)", "electronic energy, and free energy at 200, 300 and 400 °C with each gas at 1 bar, in eV": {"rev-vdW-DF2": [-1.64, -1.99, -2.07, -2.14], "r²SCAN+rVV10": [-1.73, -2.08, -2.16, -2.23], "optB88-vdW": [-1.52, -1.87, -1.94, -2.01], "RPBE": [-1.53, -1.87, -1.95, -2.02]}, "agreement": "The functionals agree on the sign at 300 °C, where they differ by up to 0.22 eV, or 11% of its mean size."}}, "decomposition_in_the_gas": {"method": "Single points in Gaussian bases in our DFT code, on PBE0-D3(BJ) structures, for the single steps that a search with the learned potential OrbMol-v2 found likeliest. Saddles have transition-state theory's rates, and bonds that break without one a ceiling, from rejoining at every collision. The rates are for 10 Pa of the vapour in 100 Pa of N2, and are forward ones alone, so less is lost where the products rejoin. Surfaces, chains and routes of several steps aren't counted, and can be far faster. Against 5 measured rates of silanes' and aluminium alkyls' eliminations at high pressure, the rates were off by a mean factor of 18.1 in ωB97M-V, 19.8 in PBE0-D3(BJ) and 86.0 in r²SCAN-D4. As free-energy barriers, in ωB97M-V, 8 differences between them of over 0.2 eV (0.68 on average) were 29% off, and 100% had the right sign. So ωB97M-V missed our pass mark (tenfold, with differences under 50% off and 85% right in sign). No transition metal's rate was checked, nor the slowing at low pressure. These rates aren't in the simulation.", "Ir(C2H4)2Cp": {"fastest_at_400_°C": "Ir(C2H4)2Cp → Ir(C2H4)Cp + C2H4", "log10 of a ceiling on the calculated channels' forward rate per second at 200, 300 and 400 °C": {"ωB97M-V": [-3.6, 0.2, 2.9], "PBE0-D3(BJ)": [-4.6, -0.6, 2.2], "r²SCAN-D4": [-4.5, -0.5, 2.4], "ωB97M(2)": [-5.3, -1.1, 1.8], "CCSD(T)": [-4.0, -0.1, 2.7]}}, "Al(CH3)3": {"fastest_at_400_°C": "Al(CH3)3 → Al(CH3)2 + CH3", "log10 of a ceiling on the calculated channels' forward rate per second at 200, 300 and 400 °C": {"ωB97M-V": [-21.6, -14.8, -9.9], "PBE0-D3(BJ)": [-18.9, -12.6, -8.1], "r²SCAN-D4": [-17.6, -11.4, -7.1], "ωB97M(2)": [-21.1, -14.3, -9.6], "CCSD(T)": [-20.3, -13.7, -9.0]}}}}, "simulated_growth": {"about": "Simulated every 25 °C. Growth is the metal's atoms a nm² in the last cycle, and counts from 0.15. It's unlimited, as in chemical vapour deposition, if it's over 30 or if a dose of the precursor by itself still deposits over a quarter as much after 200 to 1,900 s of it, on the shared steps, which lack any traps or routes that this cycle's add. That deposit may then still be changing, by tenfold or more. What one reactant deposits otherwise is named at about that share, and etching is a net loss of the metal. Such rates assume an endless supply of gas. Self-limited growth needn't be saturated, since the cycle may clear the residues that stop a reactant by itself. A window is where growth is self-limited, the metal's share of the deposit is within 9 at.% of the film's, the precursor doesn't go on depositing with its residues, and no foreign solid is named. One is named only if it's favoured at the end of every dose (in unlimited growth, of the precursor's), among the elements and the incomplete set of compounds, nearly all binary, that were calculated. The face also has to hold over one atom a nm² of each of its foreign elements, even if only in whole ligands, so a solid may be favoured within a window too. Of several, the one that gains most for each of its atoms is named, though another may be more stable. All four functionals put every checked deposition from a halide, a carbonyl or RuO4 too far uphill, by about half of its enthalpy's mean size, so a lack of growth, or etching, may be false even where they agree.", "doubt": "The precursor's carbon has no sink in the model's main runs, so any that stays shuts the face, and limits the growth by assumption. A lack of deposition by the precursor alone, or a window's upper end, is therefore no sign that it's stable. In the other limit, if its carbon can also become graphite with no barrier, which may be too easy, the precursor alone first goes on depositing at 425 °C in rev-vdW-DF2. Only bare C atoms and chains become graphite, so any other fragments can jam the face, and delay that by over 100 K.", "rev-vdW-DF2": {"outcomes": {"50 to 275 °C": "no growth of IrAl, with solid C favoured", "300 °C": "no growth of IrAl, with solid C favoured; the co-reactant by itself, from the clean face, goes on depositing its own metal", "325 to 525 °C": "no growth of IrAl, with solid C favoured", "550 to 575 °C": "no growth of IrAl, with solid C favoured; the co-reactant by itself, from the clean face, goes on depositing its own metal", "600 to 650 °C": "the cycles deposit an excess of the co-reactant's metal, with solid C favoured; the co-reactant by itself, from the clean face, goes on depositing its own metal"}, "°C": [100, 150, 200, 250, 300, 350, 400], "Ir in a cycle": [0, 0, 0, 0, 0, 0, 0], "Al in a cycle": [0, 0, 0, 0.038, 0.0067, 0.0063, 0.049], "Ir from the precursor alone, with no sink for its carbon": [0.021, 0, 0, 0, 0, 0, 0], "Ir from the precursor alone, if its residues can form solids, and its carbon graphite, with no barrier": [0.021, 0, 0, 0, 0, 0, 0], "atoms from Al(CH3)3 alone, in one dose after a long exposure of the clean face": [0, 0, 0, 0.0056, 0.18, 0, 0], "still_changing_in_the_last_cycle": "250 to 275 and 425 to 500 °C", "C left in broken ligands by its first dose": [11, 13, 18, 19, 19, 19, 18], "at_400_°C_where_the_cycles_give_no_growth": {"left_on_each_nm2": {"Al(CH3)*": 6.0, "Al*": 5.8, "CCHCHCC*": 3.3, "CCHCHC*": 0.66}}}, "r²SCAN+rVV10": {"outcomes": {"50 to 150 °C": "no growth of IrAl", "175 to 350 °C": "no growth of IrAl, with solid C favoured", "375 °C": "no growth of IrAl, with solid C favoured; the co-reactant by itself, from the clean face, goes on depositing its own metal", "400 °C": "no growth of IrAl, with solid C favoured", "425 °C": "the cycles deposit an excess of the co-reactant's metal, with solid C favoured", "450 to 500 °C": "no growth of IrAl, with solid C favoured", "525 to 550 °C": "no growth of IrAl, with solid C favoured; the co-reactant by itself, from the clean face, goes on depositing its own metal", "575 to 650 °C": "the cycles deposit an excess of the co-reactant's metal, with solid C favoured; the co-reactant by itself, from the clean face, goes on depositing its own metal"}, "°C": [100, 150, 200, 250, 300, 350, 400], "Ir in a cycle": [0, 0, 0, 0, 0, 0, 0], "Al in a cycle": [0, 0, 0, 0, 0.01, 0.02, 0.91], "Ir from the precursor alone, with no sink for its carbon": [0.027, 0, 0, 0, 0, 0, 0], "Ir from the precursor alone, if its residues can form solids, and its carbon graphite, with no barrier": [0.027, 0, 0.01, 0, 0, 0, 0], "still_changing_in_the_last_cycle": "350, 425 to 450, 500 to 525 and 600 to 625 °C", "where_the_layer_swings_from_cycle_to_cycle_so_that_the_last_ones'_mean_is_given": "650 °C", "C left in broken ligands by its first dose": [11, 14, 18, 17, 19, 18, 17], "at_400_°C_where_the_cycles_give_no_growth": {"left_on_each_nm2": {"Al*": 16, "Al(CH3)*": 6.7, "CCHCHCHC*": 2.6, "CCHCHC*": 0.91}}}, "optB88-vdW": {"outcomes": {"50 to 525 °C": "no growth of IrAl, with solid C favoured", "550 to 600 °C": "no growth of IrAl, with solid C favoured; the co-reactant by itself, from the clean face, goes on depositing its own metal", "625 to 650 °C": "the cycles deposit an excess of the co-reactant's metal, with solid C favoured; the co-reactant by itself, from the clean face, goes on depositing its own metal"}, "°C": [100, 150, 200, 250, 300, 350, 400], "Ir in a cycle": [0, 0, 0, 0, 0, 0, 0], "Al in a cycle": [0, 0, 0, 0, 0, 0.0071, 0.037], "Ir from the precursor alone, with no sink for its carbon": [0.021, 0, 0, 0, 0, 0, 0], "Ir from the precursor alone, if its residues can form solids, and its carbon graphite, with no barrier": [0.021, 0, 0, 0, 0, 0, 0.099], "still_changing_in_the_last_cycle": "450 to 625 °C", "C left in broken ligands by its first dose": [11, 14, 19, 19, 19, 19, 19], "at_400_°C_where_the_cycles_give_no_growth": {"left_on_each_nm2": {"Al(CH3)*": 5.9, "Al*": 4.0, "CCHCHCC*": 3.6, "CCHCHC*": 0.33}}}, "RPBE": {"outcomes": {"50 to 500 °C": "no growth of IrAl, with solid C favoured", "525 to 575 °C": "no growth of IrAl, with solid C favoured; the co-reactant by itself, from the clean face, goes on depositing its own metal", "600 to 650 °C": "the cycles deposit an excess of the co-reactant's metal, with solid C favoured; the co-reactant by itself, from the clean face, goes on depositing its own metal"}, "°C": [100, 150, 200, 250, 300, 350, 400], "Ir in a cycle": [0, 0, 0, 0, 0, 0, 0], "Al in a cycle": [0, 0, 0, 0, 0, 0.074, 0.3], "Ir from the precursor alone, with no sink for its carbon": [0, 0, 0, 0, 0, 0, 0], "Ir from the precursor alone, if its residues can form solids, and its carbon graphite, with no barrier": [0, 0, 0, 0, 0, 0, 0], "still_changing_in_the_last_cycle": "375 and 425 to 450 °C", "C left in broken ligands by its first dose": [0, 0, 0, 0, 0, 0, 0], "at_400_°C_where_the_cycles_give_no_growth": {"left_on_each_nm2": {"Al*": 16, "Al(CH3)*": 5.8, "C2*": 1.4, "CCHCHCHC*": 1.2}}}, "rev-vdW-DF2, if every adsorbate crowds every other": {"50 °C": "no growth of IrAl", "75 to 425 °C": "no growth of IrAl, with solid C favoured", "450 to 475 °C": "no growth of IrAl, with solid C favoured; the co-reactant by itself, from the clean face, goes on depositing its own metal", "500 to 650 °C": "no growth of IrAl, with solid C favoured"}}, "one_simulated_cycle": {"about": "Cycle 100 of rev-vdW-DF2's simulation at 400 °C, on each nm². Only the largest amounts are given.", "doses": [{"dose": "Ir(C2H4)2Cp", "gases_given_off_less_taken_up": {"CH3(g)": 0.038}, "left_after_its_purge": {"Al(CH3)*": 6.0, "Al*": 5.8, "CCHCHCC*": 3.3, "CCHCHC*": 0.66, "CCHCHCHC*": 0.098}, "change_in_solids": {}}, {"dose": "Al(CH3)3", "gases_given_off_less_taken_up": {"CH3(g)": 0.12, "Al(CH3)3(g)": -0.053}, "left_after_its_purge": {"Al(CH3)*": 6.0, "Al*": 5.8, "CCHCHCC*": 3.3, "CCHCHC*": 0.66, "CCHCHCHC*": 0.098}, "change_in_solids": {}}]}, "simulated_window_up_to_400_°C": {"rev-vdW-DF2": "none", "r²SCAN+rVV10": "none", "optB88-vdW": "none", "RPBE": "none", "agreement": "No functional has one.", "rev-vdW-DF2, if every adsorbate crowds every other": "none"}}